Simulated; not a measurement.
{"formula": "Y2CoCu", "space_group": "Amm2", "property": "orbital make-up of the electronic states", "method": {"name": "r²SCAN, with Löwdin's projections of the states", "program": "our DFT code", "known_error": "In our tests on 61 crystals, our DFT code and VASP agreed within 0.05 eV on a centre and 1 point on a share nine times in ten, but another choice of orbitals often changes a share by 10 to 60% of itself, and typically moves a centre by 0.1 eV, or by 0.3 for an early metal's d and 0.7 for a metal's p."}, "notes": ["Our DFT code projects the states on free atoms' orbitals, made orthogonal by Löwdin's method, and our own script averages over energy, so counts and shares are approximate.", "A shell's centre is the mean energy of the middle 80% of its filled states, over all its element's atoms, and its marks are the means around their 10% and 90% points. Its count includes its share of the bonds, so a formally empty shell has one too.", "Energies are from the Fermi level, and states are counted down to −12 eV, or −17 for Y 4d. A shell may have gaps between its marks, so its centre is a mean and needn't be a level. Weight in a distant band can pull a mark far out, and the centre too.", "Densities of states are of both spins, and are converged to about 5%, except beside narrow peaks and in dips. Those at the Fermi level are averaged over about 0.1 eV, so beside a steep edge they take in its tail.", "The rest of the states lies in shells that aren't named, such as most elements' outer s, or in no orbital, as between the atoms. Most metals' empty p shells aren't projected on, so their neighbours' counts and shares take in part of that weight.", "The d shell of Y is wide enough to take in part of the neighbours' states, so its weight in the filled states and at the Fermi level can be too high.", "The remaining notes are on the crystal's structure and ground state.", "r²SCAN puts the magnetic metals Cr, Fe and Co too low in energy beside many of their compounds, so one that has been made can seem unstable, most of all where that element is among its competing phases.", "r²SCAN can give a metal moments that are too large, or that the real one lacks, and can choose the wrong order."], "caution": "The crystal's structure or ground state is in some doubt; see the notes after the results.", "values": {"filled_shells": {"Y 4d": {"electrons_per_atom": 2.2, "centre_eV": -1.78, "lower_mark_eV": -3.9, "upper_mark_eV": -0.3}, "Co 3d": {"electrons_per_atom": 7.9, "centre_eV": -1.77, "lower_mark_eV": -3.0, "upper_mark_eV": -0.7}, "Cu 3d": {"electrons_per_atom": 9.7, "centre_eV": -3.4, "lower_mark_eV": -3.7, "upper_mark_eV": -2.6}}, "states_at_the_fermi_level_per_eV_per_atom": 0.7, "mean_states_per_eV_per_atom_in_ranges_from_the_fermi_level": {"−1.5 to 0 eV": 1.01, "−0.3 to 0 eV": 0.72, "0 to 0.3 eV": 0.68, "0 to 1.5 eV": 0.92}, "shares_at_the_fermi_level_percent": {"Y 4d": 56, "Co 3d": 20, "Cu 3d": 2, "the rest": 21}, "states_at_the_fermi_level_per_eV_per_atom_of_its_element": {"Y 4d": 0.78, "Co 3d": 0.57, "Cu 3d": 0.068}}, "structure": {"cell": {"a": 4.377, "b": 3.742, "c": 10.253}, "sites": [["Y", "2a", 0, 0, 0], ["Y", "2b", 0.5, 0, 0.2813], ["Co", "2a", 0, 0, 0.7096], ["Cu", "2b", 0.5, 0, 0.5742]], "relaxed_in": "r²SCAN", "starting_structure": "a calculated one from the Alexandria database"}, "ground_state": {"method": "r²SCAN", "program": "our DFT code", "energy_above_hull_meV_per_atom": 54, "magnetic_order": "ferromagnetic", "kind_of_order_is_decided_in_this_method": false}, "notes_on_the_results": {"notes": ["Within 1.5 eV of the Fermi level the density of states, per eV and atom and averaged over about 0.1 eV, is highest (1.61) at −1.10 eV. It stays above half of that from −1.33 to −0.48 eV. Within 1.5 eV of the Fermi level it is lowest (0.66) at −1.40 eV.", "The remaining notes are on the crystal's structure and ground state.", "The magnetic order is undecided, since the lowest states are too close to rank with confidence."]}, "run_times": {"this_property": ["Our DFT code, r²SCAN single point with density of states (4 atoms, 800 k-points, 5,415-point k-mesh for the density of states, spin-polarised): 75 s on 16 vCPUs (AMD EPYC)."]}}